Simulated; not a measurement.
{"formula": "BaCr2S4", "space_group": "Pmmn", "property": "magnetic ordering temperature, exchange couplings and magnons", "method": {"name": "r²SCAN fit to collinear orders' energies, with a classical Monte Carlo", "program": "The DFT code and UppASD 6.0.2", "known_error": "On insulators in our tests, it came within a quarter of the measured ordering temperature for 8 of 17, and was mostly too high."}, "notes": ["These values belong to the calculated collinear order, which may well not be the real one, and another order would have others.", "The couplings are from the energies of collinear orders, with the relaxed crystal held. 24 runs were made, in cells of up to 56 atoms. The k-meshes have 8 to 18 points.", "The Curie–Weiss temperature is much rougher than an ordering temperature, and can have the wrong sign where couplings compete.", "A coupling's neighbours are the number of such pairs that an atom of its first site has, on average.", "With the same couplings, quantum spins S would have mean-field and Curie–Weiss temperatures (S + 1)/S times as large as these classical ones.", "For Cr, Mn, Fe and Ni, r²SCAN's couplings are about 1.2 to 2.2 times too strong (judging by Alaei et al., arXiv:2504.15764). Classical spins order too low, which partly hides that in the temperature.", "An element's sites are numbered as they come in the structure.", "The remaining notes are on the crystal's structure and ground state.", "r²SCAN can choose the wrong magnetic order, or give one to a crystal that really has none."], "caution": "Some of these results are doubtful; see the notes after them.", "values": {"neel_temperature_K": null, "mean_field_temperature_K": 128, "curie_weiss_temperature_K": 124, "model_keeps_the_order": true, "magnon_bandwidth_meV": null, "mean_spins_with_what_they_induce_μB": {"Cr1": 3.0, "Cr2": 3.0}, "chief_couplings": [{"pair": "Cr1–Cr2", "distance_Å": 3.56, "neighbours": 2, "spins": "parallel", "J_meV": 6.8}, {"pair": "Cr1–Cr2", "distance_Å": 3.59, "neighbours": 2, "spins": "parallel", "J_meV": 8.0}, {"pair": "Cr1–Cr2", "distance_Å": 6.19, "neighbours": 2, "spins": "parallel", "J_meV": -0.21}, {"pair": "Cr1–Cr1", "distance_Å": 3.56, "neighbours": 2, "spins": "parallel", "J_meV": 8.0}, {"pair": "Cr1–Cr1", "distance_Å": 6.19, "neighbours": 2, "spins": "parallel", "J_meV": -0.16}, {"pair": "Cr1–Cr1", "distance_Å": 7.14, "neighbours": 6, "spins": "parallel", "J_meV": -1.8}, {"pair": "Cr1–Cr1", "distance_Å": 7.23, "neighbours": 2, "spins": "opposed", "J_meV": -0.19}, {"pair": "Cr2–Cr2", "distance_Å": 3.56, "neighbours": 2, "spins": "parallel", "J_meV": 5.8}, {"pair": "Cr2–Cr2", "distance_Å": 7.11, "neighbours": 2, "spins": "parallel", "J_meV": -3.2}, {"pair": "Cr2–Cr2", "distance_Å": 7.13, "neighbours": 2, "spins": "parallel", "J_meV": -1.7}, {"pair": "Cr2–Cr2", "distance_Å": 7.17, "neighbours": 1, "spins": "opposed", "J_meV": -0.32}]}, "structure": {"origin_choice": 2, "cell": {"a": 7.128, "b": 14.455, "c": 6.19}, "sites": [["Ba", "2a", 0.25, 0.25, 0.1391], ["Ba", "2b", 0.25, 0.75, 0.4689], ["Cr", "4c", 0, 0, 0], ["Cr", "4e", 0.25, 0.0019, 0.4971], ["S", "4e", 0.25, 0.0891, 0.826], ["S", "4e", 0.25, 0.5875, 0.1615], ["S", "8g", 0.001, 0.5905, 0.6662]], "relaxed_in": "r²SCAN", "starting_structure": "a guess, made by putting other elements into another crystal's structure, and relaxing or resizing it with learned potentials"}, "ground_state": {"method": "r²SCAN", "program": "dft", "energy_above_hull_meV_per_atom": 0, "magnetic_order": "antiferromagnetic", "kind_of_order_is_decided_in_this_method": false}, "notes_on_the_results": {"notes": ["They are fitted to E = −Σ J e·e over pairs of unit vectors, so a positive J favours parallel spins. There are 15 couplings, out to 7.3 Å, which take in those of longer bonds. Of the couplings, 3 are too small to tell from none, and taken as none. The fit has no separate term for one bond within that reach. The fit misses the energies by 0.08 meV per spin, where those energies span 30 meV per spin.", "All of one atom's couplings add up to: Cr1 +34.6, Cr2 +31.1 meV. In such a sum each counts as positive where it favours this order. In the model, parallel spins lie 0.35 meV per spin above this order, with the structure held.", "Cooled in UppASD, the model ends in a spiral or canted state, 0.07 meV per spin below this order. That gain is only 0.4% of the cooled state's energy. In that state the Cr1–Cr2 pairs at 3.56 Å that are parallel in this order have a mean cosine of +0.87, and the Cr2–Cr2 pairs at 7.11 Å that are parallel in this order have a mean cosine of +0.51. That is so near to this order that it counts as the same.", "In a classical Monte Carlo (UppASD) it orders at 21 K, against 128 K in mean field. Many other orders have almost the same energy, and the order in which the simulated sample began may only be frozen in, so the Monte Carlo's figure is an upper bound.", "Since this order isn't stable in the model, it has no magnons.", "The remaining notes are on the crystal's structure and ground state.", "The magnetic order is undecided, since the lowest states are too close to rank with confidence.", "The gap depends on the order: in r²SCAN and on the same k-points, another state, with a net moment of 6.0 μB per formula unit, has a gap that is 0.25 eV narrower.", "Without a U, the gap in r²SCAN of a compound with moments on an open d shell can be several times too narrow."]}, "run_times": {"this_property": ["r²SCAN single point, 21 runs (spin-polarised): from 12 s (28 atoms, 18 k-points) to 37 s (56 atoms, 8 k-points) on 16 vCPUs, summing to 8.3 min.", "r²SCAN single point, 3 runs (28 atoms, 18 k-points, spin-polarised): 38 to 59 s each on 4 vCPUs (AMD EPYC), summing to 2.4 min.", "UppASD, classical Heisenberg Monte Carlo temperature scan with the model's ground state (8 spins and 62 couplings per cell, supercells of some thousands of spins): 68 s on 16 vCPUs (AMD EPYC).", "Together these used 2.7 vCPU-hours."]}}